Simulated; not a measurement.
{"material": "amorphous Al₀.₈B₀.₂O₁.₅ on monolayer MoS₂", "family": "amorphous insulators on monolayer channels", "design": {"channel": "MoS2", "host": "Al", "guest": "B", "share": 0.2, "nitrogen": 0}, "what": "one periodic stack of amorphous Al₀.₈B₀.₂O₁.₅ and monolayer MoS₂, with two interfaces", "formula": "Al45Mo12B11H8O88S24", "method": "A stack is periodic, with one perfect trigonal prismatic sheet of 12 formula units between the two faces of a film of the insulator. The film was melted and quenched alone by the learned potential PET-MAD, with every mass set to 25 u, and four hydrogens on each face, which extra anions balance (two H₂O in an oxide). Restraints kept it within 21 Å, the anions apart, and each hydrogen on an anion near its face. That potential, with D3's dispersion, laid the sheet on the film and set the stack's height. Then r²SCAN+rVV10 relaxed its atoms for up to about eight steps at Γ, and r²SCAN at one other k-point lined up the sheet and the film's middle by the potentials at their atoms. The insulator's edges are medians over 6 cells of the glass alone, which PET-MAD quenched and r²SCAN relaxed. They are from PBE0 with 1/ε∞ of exact exchange, in one snapshot of PET-MAD's zero-point and 300 K vibrations. The sheet is cut from the 2H crystal, as r²SCAN+rVV10 relaxes that. Its edges are the free sheet's in HSE06, each moved as spin–orbit coupling moves r²SCAN's. The code is our DFT code, but for the crystal, the spin–orbit shifts and the glass's ε∞, which are VASP's.", "check_against_measurements": {"summary": "This method failed its check, against 20 barriers for holes by photoemission on MoS₂ and WS₂ of one or more layers. A change of insulator was 1.31 eV off (root mean square), where 0.5 was allowed and predicting no change gives 1.28. The values were 1.0 eV off, and the worst, one each of TiO₂ and ZnO, 2.5 eV. Three changes of channel on silica were 0.95 eV off, against 0.57. Six conduction edges by internal photoemission were from 0.4 eV too low to 1.4 eV too high. These figures are from before hydrogen was tethered to the anions in the melt. The channel's gap, which the barrier for electrons subtracts, is unchecked, as are the density, the permittivity and the bonds.", "properties": {}}, "caveats": ["The barriers rest on the dipoles of the film's faces, which the potential and the assumed amount of hydrogen set, and the standard errors leave that out. The potential feels no long-range field, and nothing keeps a film unpolarised. So a stack's barriers are for the film's middle, between faces whose own can differ by 2 eV. An insulator that is grown on a sheet may meet it quite differently, and its screening of the sheet's gap isn't included.", "A stack has a gap if r²SCAN gives it over 0.3 eV at its one k-point. The others are averaged in, and the mean is unsound if they are the majority.", "By our own rule, a cell is partly crystallised if its cations' strongest Bragg peak is over half a perfect crystal's. Glassy ones have 0.15 to 0.4 of it, and some lie between.", "The hybrid's gaps of these glasses can miss those of real films by about 2 eV either way. Silica's is 9.9 eV against a measured 8.9 (Afanas'ev and Stesmans, 2000).", "The quick quench leaves defects in some films, such as molecules of water, or silicon with under four anions."], "against_photoemission": "This very pair wasn't compared. In the check's Al₂O₃ on monolayer MoS₂, the insulator's conduction edge over the channel's valence edge is 0.31 eV above one group's measured value, and the barrier for holes is 0.61 eV below one group's measured value. In the check's Al₂O₃ on multilayer MoS₂, the barrier for holes is within 0.1 eV of the median of 2 series of measurements (whose values span 0.0 eV). This design may miss by another amount.", "this_stack": {"electron_barrier_ev": 2.527, "hole_barrier_ev": 3.067, "r2scan_gap_at_one_k_point_ev": 2.134}, "mean_of_all_stacks": {"electron_barrier_ev": 2.609, "hole_barrier_ev": 2.985, "percent_with_a_gap": 100.0}, "partly_crystallised": false, "strongest_bragg_peak_of_the_cations": 0.25, "closest_pair_across_without_hydrogen": {"atoms": "S–O", "angstrom": 3.14}, "hydrogens_on_no_anion": 0, "oxygens_with_two_or_more_hydrogens": 1, "quench_ps": 14.4, "structure_from_learned_potential": {"lattice_angstrom": [[11.0, 0.0, 0.0], [-5.5, 9.526, 0.0], [0.0, 0.0, 25.119]], "sites_fractional": [["Mo", 0.175, 0.6707, 0.0587], ["S", 0.8419, 0.3381, 0.9964], ["S", 0.841, 0.3387, 0.1203], ["Mo", 0.3425, 0.0055, 0.0595], ["S", 0.0091, 0.6719, 0.997], ["S", 0.0076, 0.6691, 0.1202], ["Mo", 0.1752, 0.1726, 0.0598], ["S", 0.8426, 0.8386, 0.9967], ["S", 0.8414, 0.8374, 0.1201], ["Mo", 0.3411, 0.5041, 0.0589], ["S", 0.009, 0.1718, 0.9973], ["S", 0.0072, 0.1718, 0.121], ["Mo", 0.5078, 0.8384, 0.0585], ["S", 0.1746, 0.504, 0.9967], ["S", 0.1743, 0.5043, 0.1209], ["Mo", 0.5079, 0.3379, 0.0588], ["S", 0.1759, 0.0066, 0.9989], ["S", 0.1749, 0.0049, 0.1213], ["Mo", 0.6751, 0.6711, 0.0581], ["S", 0.3408, 0.3372, 0.9973], ["S", 0.3425, 0.3392, 0.1213], ["Mo", 0.8416, 0.0051, 0.0586], ["S", 0.5077, 0.6712, 0.9966], ["S", 0.5094, 0.6722, 0.1202], ["Mo", 0.6743, 0.1727, 0.0582], ["S", 0.3414, 0.8392, 0.9971], ["S", 0.3414, 0.8376, 0.1209], ["Mo", 0.8412, 0.504, 0.0582], ["S", 0.507, 0.1714, 0.9969], ["S", 0.509, 0.1729, 0.1208], ["Mo", 0.0085, 0.8374, 0.0592], ["S", 0.6743, 0.5039, 0.9964], ["S", 0.6754, 0.5055, 0.1202], ["Mo", 0.0078, 0.338, 0.0588], ["S", 0.6747, 0.0054, 0.9966], ["S", 0.6741, 0.0069, 0.1198], ["Al", 0.0122, 0.1001, 0.3412], ["O", 0.6166, 0.5805, 0.3871], ["Al", 0.5871, 0.6781, 0.4326], ["O", 0.6632, 0.0758, 0.4638], ["O", 0.1139, 0.8116, 0.5856], ["Al", 0.0095, 0.2745, 0.6113], ["O", 0.2282, 0.7366, 0.8686], ["O", 0.992, 0.1984, 0.3943], ["O", 0.9231, 0.5098, 0.2945], ["O", 0.5321, 0.5992, 0.7644], ["O", 0.5334, 0.0436, 0.6977], ["Al", 0.1413, 0.8896, 0.6494], ["O", 0.32, 0.7369, 0.3345], ["Al", 0.2922, 0.5086, 0.6475], ["O", 0.7238, 0.991, 0.3732], ["O", 0.0997, 0.7864, 0.7831], ["O", 0.8947, 0.0848, 0.489], ["Al", 0.9947, 0.4877, 0.665], ["B", 0.3097, 0.0541, 0.4891], ["B", 0.9048, 0.7571, 0.2654], ["Al", 0.6706, 0.434, 0.6375], ["O", 0.3363, 0.5056, 0.5733], ["B", 0.1975, 0.6057, 0.8537], ["O", 0.7527, 0.0765, 0.7341], ["B", 0.5189, 0.109, 0.3693], ["Al", 0.0113, 0.7795, 0.522], ["O", 0.1752, 0.376, 0.481], ["Al", 0.8862, 0.4299, 0.5551], ["O", 0.8492, 0.8057, 0.7659], ["O", 0.6939, 0.2533, 0.7448], ["Al", 0.6312, 0.6055, 0.3157], ["O", 0.7037, 0.4673, 0.3311], ["Al", 0.235, 0.2521, 0.4951], ["O", 0.9086, 0.3819, 0.4369], ["O", 0.5996, 0.7552, 0.3158], ["O", 0.6279, 0.2297, 0.3868], ["O", 0.2321, 0.915, 0.5029], ["O", 0.8954, 0.0454, 0.2899], ["O", 0.8051, 0.3913, 0.8455], ["Al", 0.9295, 0.1889, 0.7228], ["O", 0.297, 0.5797, 0.8337], ["O", 0.1458, 0.5845, 0.4324], ["Al", 0.3038, 0.3567, 0.3359], ["O", 0.7851, 0.5575, 0.7716], ["O", 0.9371, 0.3039, 0.6706], ["B", 0.1035, 0.8386, 0.2672], ["O", 0.1356, 0.9504, 0.8759], ["O", 0.3085, 0.7018, 0.5361], ["Al", 0.5864, 0.9251, 0.4213], ["B", 0.2007, 0.3596, 0.7459], ["O", 0.2356, 0.8783, 0.2721], ["O", 0.6044, 0.4252, 0.5722], ["O", 0.0001, 0.8122, 0.3096], ["O", 0.4737, 0.973, 0.3865], ["B", 0.9324, 0.4991, 0.8572], ["O", 0.2566, 0.8543, 0.6851], ["O", 0.5303, 0.3535, 0.7829], ["O", 0.7229, 0.8416, 0.673], ["Al", 0.5968, 0.3996, 0.3922], ["Al", 0.2885, 0.1206, 0.3797], ["O", 0.055, 0.4968, 0.8537], ["O", 0.3837, 0.6186, 0.24], ["Al", 0.7059, 0.7885, 0.5261], ["O", 0.2578, 0.4964, 0.729], ["Al", 0.3183, 0.9042, 0.3363], ["O", 0.9552, 0.9495, 0.3874], ["O", 0.5241, 0.2997, 0.6756], ["O", 0.8936, 0.8522, 0.5389], ["B", 0.8475, 0.5251, 0.3342], ["O", 0.7153, 0.6526, 0.8618], ["Al", 0.8762, 0.8941, 0.7041], ["O", 0.9846, 0.8209, 0.6841], ["Al", 0.8597, 0.0177, 0.423], ["Al", 0.4222, 0.8587, 0.6762], ["Al", 0.4787, 0.7809, 0.58], ["B", 0.6629, 0.1246, 0.7272], ["Al", 0.7019, 0.6569, 0.7926], ["O", 0.4437, 0.4978, 0.6635], ["O", 0.0325, 0.4022, 0.561], ["Al", 0.9373, 0.7037, 0.7428], ["Al", 0.9793, 0.5786, 0.4431], ["O", 0.199, 0.9238, 0.3788], ["B", 0.3517, 0.4935, 0.2627], ["Al", 0.0122, 0.8218, 0.386], ["O", 0.6025, 0.6831, 0.5848], ["Al", 0.7188, 0.9416, 0.3048], ["O", 0.441, 0.1308, 0.5091], ["O", 0.4101, 0.36, 0.5093], ["O", 0.6367, 0.9043, 0.5448], ["Al", 0.2923, 0.631, 0.3919], ["O", 0.0189, 0.6, 0.7179], ["O", 0.4503, 0.7236, 0.6492], ["O", 0.2288, 0.3812, 0.2734], ["O", 0.9526, 0.5854, 0.5176], ["Al", 0.7077, 0.3797, 0.7889], ["O", 0.4181, 0.1034, 0.3351], ["Al", 0.4965, 0.4302, 0.718], ["Al", 0.3836, 0.6244, 0.7732], ["O", 0.3672, 0.7645, 0.7451], ["O", 0.8453, 0.459, 0.6223], ["Al", 0.6008, 0.6727, 0.6568], ["Al", 0.1796, 0.1821, 0.6796], ["B", 0.4159, 0.2175, 0.7983], ["Al", 0.0744, 0.3737, 0.4221], ["O", 0.2551, 0.1178, 0.4537], ["Al", 0.9654, 0.0405, 0.5432], ["O", 0.7182, 0.8899, 0.2236], ["O", 0.413, 0.3132, 0.382], ["O", 0.9966, 0.0778, 0.6969], ["O", 0.5906, 0.6194, 0.4957], ["O", 0.6834, 0.568, 0.6789], ["O", 0.1419, 0.1358, 0.5456], ["Al", 0.4471, 0.7481, 0.2875], ["O", 0.3709, 0.1107, 0.7633], ["Al", 0.4964, 0.5109, 0.5526], ["O", 0.1909, 0.1666, 0.3368], ["O", 0.0703, 0.2859, 0.7648], ["Al", 0.2077, 0.5091, 0.533], ["O", 0.0055, 0.7968, 0.2254], ["O", 0.2512, 0.0762, 0.6608], ["O", 0.3689, 0.2072, 0.8485], ["Al", 0.5413, 0.3137, 0.5147], ["O", 0.9443, 0.6329, 0.8713], ["Al", 0.7527, 0.0905, 0.5273], ["Al", 0.2774, 0.839, 0.5571], ["O", 0.7672, 0.6867, 0.2663], ["O", 0.5484, 0.9392, 0.28], ["O", 0.4611, 0.7326, 0.4222], ["O", 0.2422, 0.4532, 0.3781], ["Al", 0.727, 0.2609, 0.4512], ["O", 0.6554, 0.3822, 0.4591], ["Al", 0.4194, 0.1237, 0.6971], ["O", 0.8834, 0.113, 0.5844], ["O", 0.2846, 0.2979, 0.7332], ["O", 0.4186, 0.9044, 0.6019], ["O", 0.4594, 0.4828, 0.2934], ["O", 0.9224, 0.609, 0.3771], ["Al", 0.1926, 0.7354, 0.7392], ["O", 0.1698, 0.307, 0.6392], ["O", 0.9931, 0.7572, 0.4521], ["O", 0.7154, 0.8509, 0.4522], ["Al", 0.1123, 0.7942, 0.853], ["O", 0.755, 0.2646, 0.5293], ["O", 0.1636, 0.5597, 0.6402], ["H", 0.5529, 0.9815, 0.2459], ["H", 0.7156, 0.8002, 0.223], ["H", 0.8171, 0.9598, 0.2195], ["H", 0.8656, 0.4487, 0.2663], ["H", 0.288, 0.1146, 0.8564], ["H", 0.6363, 0.604, 0.8851], ["H", 0.1324, 0.9676, 0.9132], ["H", 0.8519, 0.6327, 0.8716]]}, "structure_after_r2scan": {"lattice_angstrom": [[11.0, 0.0, 0.0], [-5.5, 9.526, 0.0], [0.0, 0.0, 25.119]], "sites_fractional": [["Mo", 0.2349, 0.7204, 0.052], ["S", 0.901, 0.3879, 0.9896], ["S", 0.901, 0.3872, 0.1141], ["Mo", 0.4013, 0.0537, 0.0526], ["S", 0.0686, 0.7217, 0.9904], ["S", 0.0687, 0.7199, 0.1142], ["Mo", 0.2342, 0.2208, 0.0527], ["S", 0.9014, 0.8872, 0.9902], ["S", 0.9005, 0.8873, 0.1143], ["Mo", 0.4002, 0.5531, 0.0518], ["S", 0.0681, 0.2204, 0.9899], ["S", 0.067, 0.2209, 0.1144], ["Mo", 0.5678, 0.8872, 0.0519], ["S", 0.234, 0.5538, 0.9895], ["S", 0.2338, 0.5531, 0.114], ["Mo", 0.5671, 0.387, 0.0524], ["S", 0.2351, 0.0548, 0.9911], ["S", 0.2345, 0.054, 0.115], ["Mo", 0.7341, 0.7202, 0.0521], ["S", 0.4004, 0.3863, 0.99], ["S", 0.4008, 0.3878, 0.1147], ["Mo", 0.901, 0.0543, 0.052], ["S", 0.5674, 0.72, 0.9897], ["S", 0.5665, 0.7194, 0.1137], ["Mo", 0.7341, 0.221, 0.0517], ["S", 0.4012, 0.8877, 0.9899], ["S", 0.4016, 0.8866, 0.1146], ["Mo", 0.9013, 0.5542, 0.0521], ["S", 0.5667, 0.2203, 0.9899], ["S", 0.5682, 0.2208, 0.1145], ["Mo", 0.068, 0.8873, 0.0528], ["S", 0.7338, 0.5532, 0.9902], ["S", 0.7345, 0.554, 0.1144], ["Mo", 0.0675, 0.3872, 0.0518], ["S", 0.7344, 0.0541, 0.9896], ["S", 0.7342, 0.0549, 0.1138], ["Al", 0.9989, 0.0852, 0.3437], ["O", 0.6059, 0.5715, 0.388], ["Al", 0.5717, 0.6654, 0.4338], ["O", 0.6541, 0.065, 0.4639], ["O", 0.1059, 0.8102, 0.5807], ["Al", 0.9953, 0.2608, 0.6137], ["O", 0.2124, 0.7286, 0.87], ["O", 0.9762, 0.1845, 0.3958], ["O", 0.9226, 0.5075, 0.3004], ["O", 0.517, 0.5892, 0.7663], ["O", 0.5164, 0.0302, 0.6995], ["Al", 0.1284, 0.8776, 0.6477], ["O", 0.3048, 0.7247, 0.3359], ["Al", 0.2753, 0.4937, 0.65], ["O", 0.7096, 0.9765, 0.3737], ["O", 0.081, 0.7719, 0.7839], ["O", 0.8808, 0.0693, 0.4909], ["Al", 0.9767, 0.4702, 0.6682], ["B", 0.3224, 0.0494, 0.4888], ["B", 0.8922, 0.7464, 0.2676], ["Al", 0.6568, 0.4253, 0.6398], ["O", 0.3157, 0.4843, 0.5765], ["B", 0.1837, 0.5975, 0.856], ["O", 0.7346, 0.0622, 0.7377], ["B", 0.5064, 0.0981, 0.3705], ["Al", 0.975, 0.7518, 0.5266], ["O", 0.1604, 0.3576, 0.483], ["Al", 0.8701, 0.4129, 0.5581], ["O", 0.8337, 0.7926, 0.7645], ["O", 0.6746, 0.239, 0.7475], ["Al", 0.6178, 0.597, 0.3167], ["O", 0.697, 0.4558, 0.3338], ["Al", 0.2242, 0.2348, 0.4971], ["O", 0.8961, 0.3703, 0.4384], ["O", 0.5851, 0.7444, 0.3156], ["O", 0.613, 0.2186, 0.3895], ["O", 0.2632, 0.9099, 0.4956], ["O", 0.8839, 0.0282, 0.2918], ["O", 0.7907, 0.3792, 0.8474], ["Al", 0.9115, 0.1711, 0.7248], ["O", 0.2845, 0.572, 0.8369], ["O", 0.1333, 0.5717, 0.4361], ["Al", 0.291, 0.3456, 0.3377], ["O", 0.7677, 0.5452, 0.7743], ["O", 0.9188, 0.2864, 0.6727], ["B", 0.0896, 0.8261, 0.2689], ["O", 0.1114, 0.9383, 0.8743], ["O", 0.2959, 0.6844, 0.5386], ["Al", 0.5724, 0.9128, 0.4221], ["B", 0.1842, 0.345, 0.7485], ["O", 0.2222, 0.8666, 0.2735], ["O", 0.5944, 0.4233, 0.5744], ["O", 0.9878, 0.802, 0.3118], ["O", 0.4616, 0.962, 0.3872], ["B", 0.9178, 0.4875, 0.8593], ["O", 0.2351, 0.8347, 0.685], ["O", 0.513, 0.3413, 0.7851], ["O", 0.7086, 0.8315, 0.6722], ["Al", 0.5865, 0.39, 0.3933], ["Al", 0.2794, 0.1112, 0.3814], ["O", 0.0414, 0.4868, 0.8561], ["O", 0.37, 0.6066, 0.2412], ["Al", 0.6846, 0.7765, 0.5274], ["O", 0.2416, 0.4824, 0.7325], ["Al", 0.3046, 0.8929, 0.3376], ["O", 0.9419, 0.9363, 0.391], ["O", 0.5107, 0.2909, 0.6773], ["O", 0.8695, 0.8341, 0.5421], ["B", 0.84, 0.518, 0.3384], ["O", 0.7056, 0.6503, 0.8628], ["Al", 0.8614, 0.8789, 0.7026], ["O", 0.9694, 0.8055, 0.682], ["Al", 0.8436, 0.0055, 0.4247], ["Al", 0.4029, 0.8448, 0.6779], ["Al", 0.4646, 0.7701, 0.583], ["B", 0.6453, 0.1109, 0.7299], ["Al", 0.6873, 0.648, 0.7941], ["O", 0.4287, 0.4869, 0.6663], ["O", 0.0183, 0.389, 0.5632], ["Al", 0.9187, 0.6886, 0.743], ["Al", 0.9676, 0.5668, 0.4466], ["O", 0.1868, 0.914, 0.3798], ["B", 0.3377, 0.4817, 0.2643], ["Al", 0.0024, 0.8117, 0.3901], ["O", 0.5799, 0.6724, 0.5863], ["Al", 0.706, 0.9296, 0.305], ["O", 0.4468, 0.1348, 0.5129], ["O", 0.3974, 0.3502, 0.5114], ["O", 0.6206, 0.8947, 0.5466], ["Al", 0.2769, 0.6188, 0.3937], ["O", 0.9981, 0.5828, 0.7202], ["O", 0.433, 0.7109, 0.6518], ["O", 0.2154, 0.3685, 0.2752], ["O", 0.9249, 0.5654, 0.5202], ["Al", 0.6905, 0.3672, 0.7916], ["O", 0.4064, 0.0927, 0.3359], ["Al", 0.4811, 0.4193, 0.7206], ["Al", 0.3673, 0.6133, 0.7757], ["O", 0.3479, 0.751, 0.7469], ["O", 0.8286, 0.4432, 0.6249], ["Al", 0.5839, 0.6617, 0.6586], ["Al", 0.1643, 0.1667, 0.6821], ["B", 0.3961, 0.2056, 0.7994], ["Al", 0.0605, 0.3591, 0.4241], ["O", 0.2583, 0.1102, 0.4554], ["Al", 0.951, 0.0258, 0.545], ["O", 0.7101, 0.8861, 0.2221], ["O", 0.4032, 0.3043, 0.3826], ["O", 0.9809, 0.0626, 0.6983], ["O", 0.5722, 0.6072, 0.4973], ["O", 0.67, 0.5598, 0.6807], ["O", 0.1279, 0.115, 0.5463], ["Al", 0.4316, 0.737, 0.2884], ["O", 0.3552, 0.0995, 0.7642], ["Al", 0.478, 0.4998, 0.5549], ["O", 0.178, 0.1559, 0.3399], ["O", 0.0527, 0.2699, 0.7664], ["Al", 0.1934, 0.4925, 0.5344], ["O", 0.9917, 0.7837, 0.2272], ["O", 0.2382, 0.0635, 0.6617], ["O", 0.3434, 0.1955, 0.8487], ["Al", 0.5362, 0.3154, 0.5162], ["O", 0.9286, 0.6208, 0.8736], ["Al", 0.7396, 0.0785, 0.5286], ["Al", 0.2699, 0.8288, 0.5538], ["O", 0.7548, 0.675, 0.2687], ["O", 0.5351, 0.9277, 0.2801], ["O", 0.4465, 0.7203, 0.4227], ["O", 0.2277, 0.441, 0.3801], ["Al", 0.7138, 0.2498, 0.4533], ["O", 0.6487, 0.3785, 0.4601], ["Al", 0.4074, 0.1149, 0.6984], ["O", 0.8711, 0.1003, 0.586], ["O", 0.2686, 0.2839, 0.7353], ["O", 0.4014, 0.8908, 0.6034], ["O", 0.4462, 0.472, 0.2953], ["O", 0.91, 0.6034, 0.3821], ["Al", 0.1729, 0.7196, 0.7401], ["O", 0.1537, 0.2916, 0.6423], ["O", 0.9928, 0.7521, 0.4574], ["O", 0.6982, 0.8384, 0.4538], ["Al", 0.0941, 0.7825, 0.8539], ["O", 0.7428, 0.2509, 0.5308], ["O", 0.1454, 0.5423, 0.6441], ["H", 0.5375, 0.9714, 0.2466], ["H", 0.6976, 0.7927, 0.2177], ["H", 0.811, 0.9497, 0.2194], ["H", 0.8701, 0.4458, 0.2715], ["H", 0.2619, 0.1029, 0.8563], ["H", 0.6345, 0.6289, 0.8891], ["H", 0.079, 0.9544, 0.9075], ["H", 0.8369, 0.6213, 0.874]]}, "definitions": "The barrier for holes is the channel's valence edge less the insulator's, and that for electrons is the insulator's conduction edge less the channel's. By our own rule, the glass's valence edge passes over one filled level for every 20 anions, which in oxides usually puts it 0.2 to 0.7 eV under the highest, and with nitrogen can put it further. Its conduction edge passes over up to as many empty levels that are spread over fewer than ten atoms.", "run_times": ["r²SCAN and HSE06 on the channel in our DFT code, 2 runs (3 to 12 atoms): 8 to 30 s each on 16 vCPUs (AMD EPYC, Intel Xeon).", "melt, quench and vibrations of the glass with PET-MAD, 6 runs (125 atoms): 2,218 to 2,417 s each on 4 vCPUs (AMD EPYC).", "r²SCAN relaxation of the glass in our DFT code, 6 runs (125 atoms): 104 to 280 s each on 16 vCPUs (AMD EPYC).", "levels of the glass in our DFT code, once with HSE06 and twice with dielectric-dependent PBE0, 6 runs (125 atoms): 142 to 406 s each on 16 vCPUs (AMD EPYC, Intel Xeon).", "melt and quench of the film with PET-MAD, 16 runs (152 atoms): 932 to 2,640 s each on 4 vCPUs (AMD EPYC, Intel Xeon).", "relaxation of the sheet on the film with PET-MAD and D3, 16 runs (188 atoms): 267 to 714 s each on 4 vCPUs (AMD EPYC, Intel Xeon).", "r²SCAN+rVV10 relaxation of the stack in our DFT code, 16 runs (188 atoms): 43 to 129 s each on 16 vCPUs (AMD EPYC, Intel Xeon)."]}